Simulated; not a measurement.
{"material": "amorphous Ta₀.₇Zr₀.₃O₂.₃₅ on SiGe", "family": "amorphous insulators on silicon, germanium and other cubic channels", "design": {"channel": "SiGe", "host": "Ta", "guest": "Zr", "share": 0.3, "nitrogen": 0}, "what": "one periodic stack of amorphous Ta₀.₇Zr₀.₃O₂.₃₅ and SiGe(001), with two interfaces", "formula": "Ta24Zr10Ge44O96Si44", "method": "A stack is periodic, with two abrupt interfaces on SiGe(001), and has no native oxide, interlayer, hydrogen or fixed charge. The insulator has just enough extra anions to take the electrons of the faces' cut bonds. The channel is an unstrained, ordered cell of eight atoms, and not a random alloy. The insulator was melted and quenched between the faces by the learned potential PET-MAD, with every mass set to 25 u, under restraints that keep the channel whole, its back bonds free of anions, the anions apart and the film unpolarised. Then r²SCAN relaxed it for up to about eight steps at one k-point, with the channel's inner planes held, and lined up the two sides by the potentials at their atoms. The insulator's edges are medians over 6 cells of the glass alone, which PET-MAD quenched and r²SCAN relaxed. They are from PBE0 with 1/ε∞ of exact exchange, in one snapshot of PET-MAD's zero-point and 300 K vibrations. The channel's edges are HSE06's at r²SCAN's lattice, with the valence edge raised as spin–orbit coupling raises r²SCAN's. The code is our DFT code, but for the channel's lattice and spin–orbit shift and the glass's ε∞, which are VASP's.", "check_against_measurements": {"summary": "This method failed its check, against internal photoemission from one group on 12 channels and photoemission from seven groups on silicon. Between channels, a change in the insulator's conduction edge over the channel's valence edge was 0.68 eV off (root mean square), where 0.5 was allowed and predicting no change gives 0.70. A change of insulator was 0.69 eV off for electrons, against 0.64, and 0.87 for holes, against 0.92. Without silica, both were about twice as far off as predicting no change. Against internal photoemission, the conduction edges of insulators other than silica lay 0.5 eV too low on silicon, on average, and 0.5 eV too high on germanium. Barriers for holes were 0.7 eV too high on average, and Al₂O₃'s and HfO₂'s on silicon 0.9 to 2.3 eV too high. Nine of the alloy channels weren't compared, SiGe among them. The channel's gap, which the barrier for electrons subtracts, is unchecked, as are the density, the permittivity and the bonds.", "properties": {}}, "caveats": ["The potential feels no long-range field, and it sets where the ions near the interface end up, and so the interface's dipole. Melting eight pairs again in r²SCAN moved their mean barriers by up to 0.7 eV, and the standard errors leave that out.", "A stack has a gap if r²SCAN gives it over 0.3 eV at its one k-point. The others are averaged in, and the mean is unsound if they are the majority.", "By our own rule, a cell is partly crystallised if its cations' strongest Bragg peak is over half a perfect crystal's. Glassy ones have 0.15 to 0.4 of it, and some lie between.", "The hybrid's gaps of these glasses can miss those of real films by about 2 eV either way. Silica's is 9.9 eV against a measured 8.9 (Afanas'ev and Stesmans, 2000)."], "this_stack": {"electron_barrier_ev": 0.502, "hole_barrier_ev": 4.16, "r2scan_gap_at_one_k_point_ev": 0.494}, "mean_of_all_stacks": {"electron_barrier_ev": 1.213, "hole_barrier_ev": 3.449, "percent_with_a_gap": 100.0}, "partly_crystallised": false, "strongest_bragg_peak_of_the_cations": 0.35, "mean_atom_of_the_channel_faces": {"bonds_to_insulator_anions": 2.188, "bonds_to_insulator_cations": 0.0, "bonds_along_the_face": 0.0, "share_with_under_four_bonds": 0.0}, "largest_force_left_ev_angstrom": 0.054, "quench_ps": 13.8, "structure_from_learned_potential": {"lattice_angstrom": [[11.106, 0.0, 0.0], [0.0, 11.106, 0.0], [0.0, 0.0, 30.823]], "sites_fractional": [["Si", 0.9746, 0.9683, 0.4522], ["Ge", 0.2733, 0.2605, 0.4398], ["Si", 0.9789, 0.4769, 0.4496], ["Ge", 0.2697, 0.784, 0.4532], ["Si", 0.4794, 0.9887, 0.47], ["Ge", 0.7712, 0.2728, 0.4478], ["Si", 0.47, 0.4743, 0.4574], ["Ge", 0.755, 0.7694, 0.4485], ["Si", 0.1167, 0.3751, 0.4037], ["Ge", 0.3964, 0.1097, 0.4042], ["Si", 0.1183, 0.8748, 0.4059], ["Ge", 0.3846, 0.6294, 0.4107], ["Si", 0.6157, 0.3807, 0.408], ["Ge", 0.8835, 0.1219, 0.4069], ["Si", 0.6084, 0.8885, 0.409], ["Ge", 0.8749, 0.6226, 0.4064], ["Si", 0.0026, 0.2465, 0.3598], ["Ge", 0.2465, 0.002, 0.3612], ["Si", 0.0014, 0.746, 0.3612], ["Ge", 0.2485, 0.5069, 0.3627], ["Si", 0.5054, 0.2502, 0.3606], ["Ge", 0.7434, 0.0017, 0.3624], ["Si", 0.5045, 0.7523, 0.3624], ["Ge", 0.7429, 0.5021, 0.3615], ["Si", 0.1223, 0.125, 0.3153], ["Ge", 0.3778, 0.375, 0.3153], ["Si", 0.1223, 0.625, 0.3153], ["Ge", 0.3778, 0.875, 0.3153], ["Si", 0.6223, 0.125, 0.3153], ["Ge", 0.8778, 0.375, 0.3153], ["Si", 0.6223, 0.625, 0.3153], ["Ge", 0.8778, 0.875, 0.3153], ["Si", 0.0027, 0.0, 0.2702], ["Ge", 0.2472, 0.25, 0.2702], ["Si", 0.0027, 0.5, 0.2702], ["Ge", 0.2472, 0.75, 0.2702], ["Si", 0.5027, 0.0, 0.2702], ["Ge", 0.7472, 0.25, 0.2702], ["Si", 0.5027, 0.5, 0.2702], ["Ge", 0.7472, 0.75, 0.2702], ["Si", 0.1223, 0.375, 0.2252], ["Ge", 0.3778, 0.125, 0.2252], ["Si", 0.1223, 0.875, 0.2252], ["Ge", 0.3778, 0.625, 0.2252], ["Si", 0.6223, 0.375, 0.2252], ["Ge", 0.8778, 0.125, 0.2252], ["Si", 0.6223, 0.875, 0.2252], ["Ge", 0.8778, 0.625, 0.2252], ["Si", 0.0027, 0.25, 0.1802], ["Ge", 0.2472, 0.0, 0.1802], ["Si", 0.0027, 0.75, 0.1802], ["Ge", 0.2472, 0.5, 0.1802], ["Si", 0.5027, 0.25, 0.1802], ["Ge", 0.7472, 0.0, 0.1802], ["Si", 0.5027, 0.75, 0.1802], ["Ge", 0.7472, 0.5, 0.1802], ["Si", 0.1223, 0.125, 0.1351], ["Ge", 0.3778, 0.375, 0.1351], ["Si", 0.1223, 0.625, 0.1351], ["Ge", 0.3778, 0.875, 0.1351], ["Si", 0.6223, 0.125, 0.1351], ["Ge", 0.8778, 0.375, 0.1351], ["Si", 0.6223, 0.625, 0.1351], ["Ge", 0.8778, 0.875, 0.1351], ["Si", 0.0051, 0.9978, 0.0879], ["Ge", 0.2497, 0.2461, 0.0894], ["Si", 0.0099, 0.496, 0.0914], ["Ge", 0.2472, 0.7431, 0.0868], ["Si", 0.5088, 0.9979, 0.0918], ["Ge", 0.745, 0.2471, 0.0874], ["Si", 0.5072, 0.4994, 0.0889], ["Ge", 0.7532, 0.7406, 0.0907], ["Si", 0.1257, 0.3709, 0.0441], ["Ge", 0.3956, 0.1298, 0.0484], ["Si", 0.1189, 0.8676, 0.0403], ["Ge", 0.3915, 0.6263, 0.042], ["Si", 0.6185, 0.3738, 0.0409], ["Ge", 0.8788, 0.1202, 0.0423], ["Si", 0.6202, 0.8648, 0.0484], ["Ge", 0.9114, 0.6431, 0.0479], ["Si", 0.9767, 0.2732, 0.0003], ["Ge", 0.2785, 0.9869, 0.0086], ["Si", 0.0045, 0.8295, 0.9749], ["Ge", 0.2867, 0.4694, 0.0013], ["Si", 0.5016, 0.2396, 0.9937], ["Ge", 0.7633, 0.9603, 0.0022], ["Si", 0.4855, 0.7792, 0.9968], ["Ge", 0.7846, 0.4954, 0.0109], ["O", 0.5706, 0.3404, 0.5539], ["Ta", 0.9741, 0.2796, 0.7711], ["Zr", 0.0778, 0.3696, 0.5984], ["O", 0.5923, 0.4016, 0.8204], ["O", 0.1702, 0.2767, 0.7654], ["O", 0.9931, 0.976, 0.6147], ["O", 0.6979, 0.9481, 0.6648], ["O", 0.9832, 0.144, 0.8796], ["O", 0.0523, 0.5481, 0.4855], ["O", 0.6982, 0.9466, 0.9471], ["O", 0.8434, 0.7035, 0.6334], ["O", 0.9227, 0.1306, 0.7939], ["O", 0.8409, 0.3512, 0.804], ["O", 0.8452, 0.4494, 0.8825], ["O", 0.6254, 0.1458, 0.9835], ["O", 0.4362, 0.0497, 0.6606], ["O", 0.4547, 0.7213, 0.8672], ["O", 0.6814, 0.1023, 0.5804], ["Ta", 0.5966, 0.0699, 0.926], ["O", 0.7708, 0.855, 0.568], ["Ta", 0.1363, 0.1138, 0.532], ["O", 0.6557, 0.1911, 0.6629], ["O", 0.2143, 0.7343, 0.5044], ["O", 0.2518, 0.5319, 0.9489], ["Zr", 0.9368, 0.8073, 0.5914], ["O", 0.5052, 0.517, 0.5057], ["Ta", 0.5918, 0.1827, 0.5375], ["Zr", 0.4634, 0.5459, 0.8437], ["Ta", 0.1659, 0.6035, 0.9024], ["O", 0.3754, 0.1518, 0.7659], ["O", 0.5443, 0.9056, 0.5953], ["O", 0.4603, 0.1533, 0.5888], ["O", 0.2099, 0.0079, 0.8765], ["Ta", 0.3224, 0.4217, 0.6654], ["Ta", 0.2036, 0.4524, 0.7935], ["O", 0.9161, 0.4529, 0.6008], ["O", 0.02, 0.2225, 0.9537], ["Ta", 0.1008, 0.6466, 0.5371], ["O", 0.8987, 0.926, 0.8239], ["O", 0.509, 0.6104, 0.7794], ["O", 0.4767, 0.1221, 0.4955], ["Ta", 0.7478, 0.4731, 0.8314], ["O", 0.8113, 0.6034, 0.8018], ["O", 0.2458, 0.4677, 0.7229], ["O", 0.184, 0.2614, 0.8996], ["Ta", 0.4937, 0.2531, 0.7989], ["O", 0.0466, 0.2365, 0.553], ["O", 0.0178, 0.6989, 0.9487], ["Zr", 0.0107, 0.3179, 0.888], ["O", 0.0303, 0.9386, 0.9402], ["O", 0.1643, 0.487, 0.6505], ["O", 0.0481, 0.1429, 0.7272], ["O", 0.7756, 0.5738, 0.9575], ["Ta", 0.3259, 0.1406, 0.6248], ["O", 0.7089, 0.4534, 0.6771], ["Ta", 0.8139, 0.5382, 0.6361], ["O", 0.0778, 0.8154, 0.7944], ["O", 0.5549, 0.7353, 0.9537], ["Zr", 0.9166, 0.7446, 0.8221], ["O", 0.1017, 0.7261, 0.5925], ["Zr", 0.3382, 0.8767, 0.8736], ["O", 0.8564, 0.2844, 0.7245], ["Ta", 0.0909, 0.5539, 0.7055], ["O", 0.7148, 0.2083, 0.4968], ["O", 0.4615, 0.1844, 0.941], ["O", 0.0691, 0.3625, 0.8266], ["Zr", 0.3587, 0.305, 0.9081], ["O", 0.4483, 0.5297, 0.6895], ["O", 0.4849, 0.956, 0.9013], ["Ta", 0.5296, 0.5082, 0.5689], ["O", 0.0397, 0.0079, 0.4991], ["O", 0.0248, 0.6467, 0.8628], ["O", 0.3271, 0.8531, 0.8094], ["O", 0.6223, 0.1525, 0.8023], ["Ta", 0.8944, 0.5988, 0.917], ["O", 0.126, 0.7133, 0.7139], ["Ta", 0.109, 0.0783, 0.9177], ["O", 0.036, 0.4848, 0.9214], ["O", 0.4499, 0.4486, 0.8957], ["O", 0.7126, 0.9752, 0.7604], ["O", 0.8832, 0.8035, 0.7523], ["O", 0.8661, 0.8377, 0.9902], ["O", 0.2303, 0.7581, 0.903], ["O", 0.3829, 0.348, 0.9797], ["O", 0.525, 0.6799, 0.5661], ["Ta", 0.624, 0.8116, 0.5462], ["O", 0.6388, 0.59, 0.8645], ["Ta", 0.5893, 0.0346, 0.6292], ["O", 0.6431, 0.7422, 0.7131], ["O", 0.37, 0.7689, 0.7247], ["Ta", 0.7579, 0.8758, 0.7177], ["O", 0.2249, 0.0733, 0.9638], ["O", 0.2536, 0.2982, 0.6157], ["O", 0.0414, 0.4692, 0.7572], ["Ta", 0.4961, 0.6604, 0.7245], ["O", 0.1439, 0.4921, 0.5608], ["O", 0.8779, 0.3765, 0.9889], ["O", 0.8801, 0.3801, 0.4677], ["O", 0.2293, 0.6246, 0.7852], ["O", 0.5677, 0.3139, 0.7402], ["Ta", 0.6961, 0.3028, 0.7033], ["Ta", 0.2302, 0.7899, 0.7659], ["O", 0.9139, 0.9766, 0.7019], ["O", 0.1868, 0.9764, 0.7497], ["Ta", 0.2373, 0.1458, 0.7317], ["Zr", 0.7454, 0.0344, 0.8281], ["O", 0.9948, 0.2273, 0.6414], ["O", 0.4275, 0.2232, 0.8541], ["O", 0.2332, 0.063, 0.5794], ["O", 0.3647, 0.4043, 0.7994], ["O", 0.6664, 0.8907, 0.8495], ["O", 0.1928, 0.0772, 0.6683], ["O", 0.4148, 0.4669, 0.612], ["O", 0.9475, 0.7182, 0.5341], ["O", 0.6975, 0.1304, 0.8841], ["O", 0.68, 0.5255, 0.596], ["O", 0.6877, 0.7207, 0.4977], ["Zr", 0.6211, 0.7622, 0.893], ["Zr", 0.9936, 0.9703, 0.7653], ["O", 0.2239, 0.1905, 0.4911], ["O", 0.9392, 0.5336, 0.6821], ["O", 0.3826, 0.879, 0.9836], ["O", 0.354, 0.9124, 0.4731], ["O", 0.3643, 0.3755, 0.4633], ["O", 0.8656, 0.8807, 0.4652], ["O", 0.2414, 0.5165, 0.8568], ["Ta", 0.0179, 0.0773, 0.6623], ["O", 0.8188, 0.7247, 0.885], ["O", 0.5713, 0.9306, 0.507], ["O", 0.3282, 0.2573, 0.6879]]}, "structure_after_r2scan": {"lattice_angstrom": [[11.106, 0.0, 0.0], [0.0, 11.106, 0.0], [0.0, 0.0, 30.823]], "sites_fractional": [["Si", 0.9731, 0.9712, 0.4507], ["Ge", 0.272, 0.2696, 0.439], ["Si", 0.9779, 0.4802, 0.448], ["Ge", 0.2714, 0.7872, 0.4515], ["Si", 0.4808, 0.9912, 0.465], ["Ge", 0.7731, 0.2779, 0.4462], ["Si", 0.4677, 0.4805, 0.456], ["Ge", 0.7568, 0.7706, 0.4475], ["Si", 0.116, 0.3781, 0.4032], ["Ge", 0.3921, 0.1173, 0.4048], ["Si", 0.118, 0.8756, 0.406], ["Ge", 0.3832, 0.6331, 0.4095], ["Si", 0.615, 0.3823, 0.4084], ["Ge", 0.8838, 0.1262, 0.4063], ["Si", 0.6098, 0.8864, 0.4092], ["Ge", 0.8751, 0.6258, 0.406], ["Si", 0.0038, 0.2483, 0.359], ["Ge", 0.2471, 0.0029, 0.361], ["Si", 0.0019, 0.7474, 0.3605], ["Ge", 0.2491, 0.5071, 0.3619], ["Si", 0.5052, 0.2512, 0.3603], ["Ge", 0.7442, 0.0014, 0.3622], ["Si", 0.5055, 0.7535, 0.3614], ["Ge", 0.7434, 0.5022, 0.3611], ["Si", 0.1223, 0.125, 0.3153], ["Ge", 0.3778, 0.375, 0.3153], ["Si", 0.1223, 0.625, 0.3153], ["Ge", 0.3778, 0.875, 0.3153], ["Si", 0.6223, 0.125, 0.3153], ["Ge", 0.8778, 0.375, 0.3153], ["Si", 0.6223, 0.625, 0.3153], ["Ge", 0.8778, 0.875, 0.3153], ["Si", 0.0027, 0.0, 0.2702], ["Ge", 0.2472, 0.25, 0.2702], ["Si", 0.0027, 0.5, 0.2702], ["Ge", 0.2472, 0.75, 0.2702], ["Si", 0.5027, 0.0, 0.2702], ["Ge", 0.7472, 0.25, 0.2702], ["Si", 0.5027, 0.5, 0.2702], ["Ge", 0.7472, 0.75, 0.2702], ["Si", 0.1223, 0.375, 0.2252], ["Ge", 0.3778, 0.125, 0.2252], ["Si", 0.1223, 0.875, 0.2252], ["Ge", 0.3778, 0.625, 0.2252], ["Si", 0.6223, 0.375, 0.2252], ["Ge", 0.8778, 0.125, 0.2252], ["Si", 0.6223, 0.875, 0.2252], ["Ge", 0.8778, 0.625, 0.2252], ["Si", 0.0027, 0.25, 0.1802], ["Ge", 0.2472, 0.0, 0.1802], ["Si", 0.0027, 0.75, 0.1802], ["Ge", 0.2472, 0.5, 0.1802], ["Si", 0.5027, 0.25, 0.1802], ["Ge", 0.7472, 0.0, 0.1802], ["Si", 0.5027, 0.75, 0.1802], ["Ge", 0.7472, 0.5, 0.1802], ["Si", 0.1223, 0.125, 0.1351], ["Ge", 0.3778, 0.375, 0.1351], ["Si", 0.1223, 0.625, 0.1351], ["Ge", 0.3778, 0.875, 0.1351], ["Si", 0.6223, 0.125, 0.1351], ["Ge", 0.8778, 0.375, 0.1351], ["Si", 0.6223, 0.625, 0.1351], ["Ge", 0.8778, 0.875, 0.1351], ["Si", 0.0034, 0.9986, 0.088], ["Ge", 0.2494, 0.2469, 0.0898], ["Si", 0.0062, 0.4978, 0.0915], ["Ge", 0.2463, 0.7443, 0.087], ["Si", 0.5078, 0.999, 0.0919], ["Ge", 0.7449, 0.2476, 0.0875], ["Si", 0.5053, 0.5005, 0.0886], ["Ge", 0.7536, 0.74, 0.0904], ["Si", 0.1214, 0.3701, 0.0447], ["Ge", 0.3948, 0.1313, 0.0478], ["Si", 0.1182, 0.8693, 0.0405], ["Ge", 0.3883, 0.6285, 0.0409], ["Si", 0.6195, 0.3761, 0.0406], ["Ge", 0.8769, 0.1201, 0.0414], ["Si", 0.6193, 0.8654, 0.0483], ["Ge", 0.914, 0.6455, 0.0464], ["Si", 0.9749, 0.2738, 0.0003], ["Ge", 0.2769, 0.9893, 0.0087], ["Si", 0.004, 0.8308, 0.9762], ["Ge", 0.2788, 0.4704, 0.0026], ["Si", 0.5029, 0.2427, 0.9946], ["Ge", 0.7594, 0.9617, 0.0018], ["Si", 0.4838, 0.783, 0.9968], ["Ge", 0.787, 0.4956, 0.0122], ["O", 0.5642, 0.349, 0.5484], ["Ta", 0.974, 0.2857, 0.769], ["Zr", 0.0789, 0.3735, 0.5959], ["O", 0.5925, 0.4068, 0.8217], ["O", 0.1688, 0.2846, 0.7627], ["O", 0.9995, 0.9794, 0.6132], ["O", 0.6983, 0.9633, 0.6648], ["O", 0.9865, 0.147, 0.8789], ["O", 0.0512, 0.5495, 0.4851], ["O", 0.695, 0.9513, 0.946], ["O", 0.836, 0.7079, 0.6268], ["O", 0.9241, 0.1377, 0.7928], ["O", 0.8412, 0.3595, 0.8011], ["O", 0.8446, 0.4553, 0.8808], ["O", 0.6218, 0.1414, 0.9848], ["O", 0.4349, 0.0566, 0.6584], ["O", 0.4618, 0.7307, 0.8664], ["O", 0.6825, 0.1148, 0.5795], ["Ta", 0.5972, 0.0785, 0.9252], ["O", 0.7746, 0.8712, 0.5649], ["Ta", 0.1366, 0.1156, 0.5298], ["O", 0.651, 0.2054, 0.6619], ["O", 0.2239, 0.733, 0.5043], ["O", 0.2512, 0.517, 0.9461], ["Zr", 0.9378, 0.8142, 0.5868], ["O", 0.4989, 0.5329, 0.504], ["Ta", 0.594, 0.1903, 0.5346], ["Zr", 0.4681, 0.5555, 0.8426], ["Ta", 0.166, 0.6048, 0.9019], ["O", 0.3722, 0.1605, 0.7667], ["O", 0.5492, 0.9146, 0.5945], ["O", 0.462, 0.1637, 0.5873], ["O", 0.2094, 0.0068, 0.877], ["Ta", 0.3213, 0.4286, 0.664], ["Ta", 0.2034, 0.4587, 0.7922], ["O", 0.918, 0.4567, 0.6003], ["O", 0.018, 0.2233, 0.9533], ["Ta", 0.1035, 0.6496, 0.534], ["O", 0.8982, 0.9312, 0.8227], ["O", 0.514, 0.6142, 0.7773], ["O", 0.4827, 0.1225, 0.4942], ["Ta", 0.7491, 0.4801, 0.8302], ["O", 0.8138, 0.6106, 0.8008], ["O", 0.2453, 0.4767, 0.7213], ["O", 0.1853, 0.2665, 0.8997], ["Ta", 0.4903, 0.2603, 0.8005], ["O", 0.0482, 0.2379, 0.5522], ["O", 0.0209, 0.7022, 0.948], ["Zr", 0.0143, 0.3193, 0.8875], ["O", 0.0339, 0.9412, 0.9414], ["O", 0.163, 0.492, 0.6492], ["O", 0.0509, 0.1455, 0.7261], ["O", 0.7783, 0.5766, 0.9575], ["Ta", 0.3261, 0.1447, 0.6218], ["O", 0.7108, 0.4666, 0.6781], ["Ta", 0.812, 0.5435, 0.6335], ["O", 0.0789, 0.8228, 0.7939], ["O", 0.5539, 0.7402, 0.9532], ["Zr", 0.9191, 0.7503, 0.8215], ["O", 0.0961, 0.7218, 0.5911], ["Zr", 0.3404, 0.8797, 0.8749], ["O", 0.8586, 0.2884, 0.7223], ["Ta", 0.0902, 0.5636, 0.7037], ["O", 0.7207, 0.2128, 0.4962], ["O", 0.4738, 0.2074, 0.9398], ["O", 0.0697, 0.3671, 0.825], ["Zr", 0.3554, 0.3262, 0.9116], ["O", 0.4482, 0.5362, 0.6878], ["O", 0.4815, 0.9692, 0.9011], ["Ta", 0.5271, 0.515, 0.5665], ["O", 0.0369, 0.0109, 0.498], ["O", 0.0279, 0.6514, 0.8622], ["O", 0.3253, 0.8571, 0.8104], ["O", 0.6124, 0.1516, 0.8046], ["Ta", 0.8949, 0.6029, 0.9172], ["O", 0.129, 0.7221, 0.7135], ["Ta", 0.1104, 0.0794, 0.9184], ["O", 0.0335, 0.4883, 0.9208], ["O", 0.4511, 0.4647, 0.8954], ["O", 0.7147, 0.9815, 0.7598], ["O", 0.8853, 0.8127, 0.7511], ["O", 0.8626, 0.8422, 0.987], ["O", 0.2384, 0.7551, 0.9045], ["O", 0.3792, 0.3508, 0.9818], ["O", 0.5331, 0.6865, 0.5673], ["Ta", 0.6284, 0.8178, 0.5441], ["O", 0.6424, 0.5983, 0.863], ["Ta", 0.5901, 0.0459, 0.6271], ["O", 0.6452, 0.7508, 0.7115], ["O", 0.3732, 0.7751, 0.7252], ["Ta", 0.7589, 0.8847, 0.7163], ["O", 0.2274, 0.0811, 0.9635], ["O", 0.2528, 0.3025, 0.6156], ["O", 0.0418, 0.4766, 0.7552], ["Ta", 0.4991, 0.6663, 0.7227], ["O", 0.1469, 0.4944, 0.559], ["O", 0.875, 0.3753, 0.988], ["O", 0.8792, 0.3855, 0.4674], ["O", 0.23, 0.6313, 0.785], ["O", 0.5739, 0.3199, 0.7423], ["Ta", 0.696, 0.3134, 0.7028], ["Ta", 0.233, 0.7972, 0.7653], ["O", 0.9163, 0.9815, 0.7003], ["O", 0.1899, 0.9799, 0.7482], ["Ta", 0.2389, 0.1525, 0.7302], ["Zr", 0.7458, 0.0416, 0.8283], ["O", 0.9966, 0.2311, 0.6405], ["O", 0.4234, 0.2419, 0.8554], ["O", 0.236, 0.0647, 0.5774], ["O", 0.3644, 0.4116, 0.7969], ["O", 0.6677, 0.8996, 0.8507], ["O", 0.195, 0.083, 0.6671], ["O", 0.4118, 0.4739, 0.61], ["O", 0.9552, 0.7335, 0.5289], ["O", 0.7034, 0.1375, 0.8844], ["O", 0.6785, 0.519, 0.5944], ["O", 0.695, 0.7212, 0.4983], ["Zr", 0.6265, 0.7691, 0.8942], ["Zr", 0.9944, 0.9751, 0.7643], ["O", 0.2241, 0.1937, 0.4899], ["O", 0.9383, 0.5511, 0.6801], ["O", 0.3794, 0.8804, 0.9827], ["O", 0.3542, 0.9153, 0.4714], ["O", 0.3623, 0.3822, 0.4645], ["O", 0.8607, 0.8882, 0.4636], ["O", 0.2398, 0.519, 0.8558], ["Ta", 0.0206, 0.0811, 0.6607], ["O", 0.8216, 0.7306, 0.8848], ["O", 0.5689, 0.9287, 0.5047], ["O", 0.3286, 0.2662, 0.6883]]}, "definitions": "The barrier for holes is the channel's valence edge less the insulator's, and that for electrons is the insulator's conduction edge less the channel's. By our own rule, the glass's valence edge passes over one filled level for every 20 anions, which in oxides usually puts it 0.2 to 0.7 eV under the highest, and with nitrogen can put it further. Its conduction edge passes over up to as many empty levels that are spread over fewer than ten atoms.", "run_times": ["r²SCAN and HSE06 on the channel's crystal in our DFT code (8 atoms): 40 s on 16 vCPUs (AMD EPYC).", "melt, quench and vibrations of the glass with PET-MAD, 6 runs (97 atoms): 1,960 to 2,048 s each on 4 vCPUs (AMD EPYC).", "r²SCAN relaxation of the glass in our DFT code, 6 runs (97 atoms): 258 to 1,275 s each on 16 vCPUs (AMD EPYC, Intel Xeon).", "levels of the glass in our DFT code, once with HSE06 and twice with dielectric-dependent PBE0, 6 runs (97 atoms): 197 to 772 s each on 16 vCPUs (AMD EPYC, Intel Xeon).", "melt and quench of the insulator on the channel with PET-MAD, 10 runs (218 atoms): 694 to 1,165 s each on 16 vCPUs (AMD EPYC, Intel Xeon).", "r²SCAN relaxation of the stack in our DFT code, 10 runs (218 atoms): 186 to 633 s each on 16 vCPUs (AMD EPYC, Intel Xeon)."]}